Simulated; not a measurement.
{"formula": "SrCu2Ga2", "space_group": "P4/nmm", "property": "relaxed structure and formation energy", "method": {"name": "r²SCAN", "program": "dft", "known_error": "On alloys and other crystals with few anions or none in our tests, it missed measured formation enthalpies by 0.05 eV per atom and volumes by 1.5% on average. Its competing phases and elements may have used any of our builds. Put on one zero, their energies agreed within 0.13 meV per atom in nine of ten, but about one magnetic run in fifty ended in another state."}, "notes": ["A learned potential took the relaxation's first steps, and DFT finished it. No distortion of lower symmetry was looked for, except any that an order of spins or orbitals brings, so the crystal may be unstable against one.", "The hull is built from a list of measured and predicted phases of these elements, in the same method. Most of those were relaxed by a learned potential and then loosely by DFT, which in a few left the potential's cell as it was.", "In our tests the cohesive energies of 22 transition metals missed by 0.4 eV per atom on average, and a compound carries its elements' errors in proportion.", "The states at the Fermi level are averaged over about 0.1 eV.", "A label such as Cu1 counts that element's sites, in the structure's order.", "The formation energy is relative to fcc Sr (ferromagnetic in r²SCAN, unlike the real metal; the moments lower that metal by about 8 meV per Sr atom), fcc Cu and α-Ga.", "Our list of phases has no other structure of this formula, so none was compared."], "values": {"formation_energy_eV_per_atom": -0.31, "energy_above_hull_meV_per_atom": 51, "cohesive_energy_eV_per_atom": 3.36, "band_gap_eV": 0.0, "states_at_fermi_level_per_eV_per_atom": 0.47, "unenhanced_sommerfeld_coefficient_mJ_per_K2_per_mol_of_atoms": 1.1, "density_g_per_cm3": 6.27, "volume_Å3_per_atom": 18.76, "magnetic_order": "none", "dimensions_of_bonding": 3, "is_polar": false, "nearest_neighbours_Å": {"Cu–Ga": 2.46, "Sr–Cu": 3.28}, "neighbours": {"Sr": "8 Cu (4 at 3.28 and 4 at 3.32 Å) and 8 Ga (4 at 3.31 and 4 at 3.35 Å)", "Cu1": "4 Ga at 2.46 Å, 4 Cu at 3.03 Å and 4 Sr at 3.32 Å [distorted cuboctahedron]", "Cu2": "5 Ga (4 at 2.52 and 1 at 2.58 Å) and 4 Sr at 3.28 Å", "Ga1": "4 Cu at 2.52 Å, 4 Ga at 3.03 Å and 4 Sr at 3.35 Å [distorted cuboctahedron]", "Ga2": "5 Cu (4 at 2.46 and 1 at 2.58 Å) and 4 Sr at 3.31 Å"}, "lowest_mixture_of_other_formulas": [{"formula": "SrGa2", "space_group": "P6/mmm", "share_of_atoms": 0.6, "formation_energy_eV_per_atom": -0.602, "structure_is_from": "the Materials Project"}, {"formula": "Cu", "share_of_atoms": 0.4}], "energy_above_that_mixture_meV_per_atom": 51}, "structure": {"origin_choice": 2, "cell": {"a": 4.284, "c": 10.225}, "sites": [["Sr", "2c", 0.25, 0.25, 0.2483], ["Cu", "2a", 0.75, 0.25, 0], ["Cu", "2c", 0.25, 0.25, 0.6295], ["Ga", "2b", 0.75, 0.25, 0.5], ["Ga", "2c", 0.25, 0.25, 0.8817]], "relaxed_in": "r²SCAN", "before_relaxation": {"source": "a calculated one from the Alexandria database", "space_group": "P4/nmm", "origin_choice": 2, "cell": {"a": 4.318, "c": 10.397}, "sites": [["Sr", "2c", 0.25, 0.25, 0.2476], ["Cu", "2a", 0.75, 0.25, 0], ["Cu", "2c", 0.25, 0.25, 0.6322], ["Ga", "2b", 0.75, 0.25, 0.5], ["Ga", "2c", 0.25, 0.25, 0.8797]]}}, "notes_on_the_results": {"notes": ["The relaxed crystal is itself among the listed phases, one built by analogy with a form of SrAu₂Ga₂.", "No lower state came from starting with parallel spins."]}, "run_times": {"relaxation_and_ground_state": ["The learned potential PET-MAD, first guess at the structure, which DFT may not use (10 atoms): 12 s on 4 vCPUs (AMD EPYC).", "r²SCAN single point, 5 runs (10 atoms): from 9 s (192 k-points, light settings) to 18 s (486 k-points) on 4 vCPUs (AMD EPYC), summing to 74 s.", "r²SCAN relaxation (10 atoms, 196 k-points, 5 steps): 17 s on 4 vCPUs (AMD EPYC).", "r²SCAN single point with band energies (10 atoms, 256 k-points, bands at 126 k-points): 11 s on 16 vCPUs (AMD EPYC).", "Together these used 9.8 vCPU-minutes."]}}